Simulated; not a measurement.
{"formula": "Pb2MgWO6", "space_group": "Fm-3m", "property": "band gap under pressure", "method": {"name": "r²SCAN, from cells of slightly less and more volume with the shape and atoms relaxed, at 0 K", "program": "dft", "known_error": "In our tests of r²SCAN on nine mostly stiff crystals without moments, the gap's dE/d ln V was on average 1.0 eV from the measured one and its dE/dP 7 meV per GPa, though a soft crystal's error per GPa can be many times that."}, "notes": ["The slopes leave out spin–orbit coupling, which can change them.", "The remaining notes are on the crystal's structure and ground state.", "A real form can lie above another if it is made at high pressure or temperature. DFT can also misrank two forms, as r²SCAN puts rutile above anatase, and hcp Co above bcc.", "The gap in r²SCAN is typically 20 to 30% too narrow, by our tests."], "values": {"gap_slope_with_pressure_meV_per_GPa": -14.4, "gap_slope_with_log_volume_eV": 2.13, "least_direct_gap_slope_with_log_volume_eV": -1.95, "hydrostatic_bulk_modulus_GPa": 148}, "structure": {"cell": {"a": 7.971}, "sites": [["Pb", "8c", 0.25, 0.25, 0.25], ["Mg", "4a", 0, 0, 0], ["W", "4b", 0.5, 0.5, 0.5], ["O", "24e", 0.2591, 0, 0]], "relaxed_in": "r²SCAN", "starting_structure": "a calculated one from the Materials Project"}, "ground_state": {"method": "r²SCAN", "program": "dft", "energy_above_hull_meV_per_atom": 16, "band_gap_eV": 2.81, "band_gap_with_spin_orbit_eV": 2.72, "magnetic_order": "none"}, "notes_on_the_results": {"notes": ["With 2% less and more volume (steps of 0.02 in ln V), and the shape and atoms relaxed, the pressure changes by +3.10 and −2.82 GPa, which is a bulk modulus of 148 GPa.", "The r²SCAN gap changes by −44 meV when squeezed and by +41 meV when stretched, so dE/d ln V is 2.13 eV and dE/dP is −14.4 meV per GPa.", "The least direct gap changes by +39 meV when squeezed and by −39 meV when stretched, so its dE/d ln V is −1.95 eV and its dE/dP is 13.2 meV per GPa.", "The remaining notes are on the crystal's structure and ground state.", "The crystal lies 16 meV per atom above another structure of this formula, a measured one (COD 1001662) in space group Pnma."]}, "run_times": {"this_property": ["r²SCAN relaxation in a fixed cell, 3 runs (10 atoms, 7×7×7 k-mesh): from 9 s (1 step) to 14 s (3 steps) on 4 vCPUs (AMD EPYC), summing to 36 s.", "r²SCAN single point with band energies, 3 runs (10 atoms, 4×4×4 k-mesh): from 4 s (bands at 21 k-points) to 4 s (bands at 23 k-points) on 4 vCPUs (AMD EPYC), summing to 12 s.", "Together these used 3.2 vCPU-minutes."]}}